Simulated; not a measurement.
{"formula": "C18H15ClO4", "space_group": "P2_1", "property": "electric field gradients and quadrupole couplings", "method": {"name": "r²SCAN+rVV10", "program": "dft", "known_error": "In our tests on 74 crystals, 83 quadrupole couplings of various elements lay typically 10% from the measured ones, and within 25% four times in five, though small ones can be far off."}, "notes": ["The gradients are for atoms at rest. Vzz is the tensor's principal value of largest size. A coupling is the size of eQVzz/h, for the isotope's tabulated quadrupole moment Q (Stone, IAEA, INDC(NDS)-0833, 2021). A site's number counts its element's sites in the structure's order.", "Our tests had no ²H. Where water or a CH₃, NH₃ or NH₄ group turns, a measured coupling is an average, and can be far smaller.", "The remaining notes are on the crystal's structure and ground state.", "In a crystal of molecules, the gap in r²SCAN+rVV10 was typically 35 to 45% narrower than by G₀W₀ in our tests."], "caution": "Some of these results are doubtful; see the notes after them.", "values": {"sites": {"C1": {"Vzz_1e21_V_per_m2": 5.24, "asymmetry": 0.08}, "C2": {"Vzz_1e21_V_per_m2": 2.5, "asymmetry": 0.26}, "C3": {"Vzz_1e21_V_per_m2": 3.51, "asymmetry": 0.99}, "C4": {"Vzz_1e21_V_per_m2": 3.48, "asymmetry": 0.09}, "C5": {"Vzz_1e21_V_per_m2": -3.76, "asymmetry": 0.43}, "C6": {"Vzz_1e21_V_per_m2": 2.23, "asymmetry": 0.38}, "C7": {"Vzz_1e21_V_per_m2": 3.87, "asymmetry": 0.36}, "C8": {"Vzz_1e21_V_per_m2": 2.49, "asymmetry": 0.29}, "C9": {"Vzz_1e21_V_per_m2": 2.0, "asymmetry": 0.19}, "C10": {"Vzz_1e21_V_per_m2": 0.9, "asymmetry": 0.59}, "C11": {"Vzz_1e21_V_per_m2": -3.79, "asymmetry": 0.22}, "C12": {"Vzz_1e21_V_per_m2": 3.44, "asymmetry": 0.04}, "C13": {"Vzz_1e21_V_per_m2": 5.13, "asymmetry": 0.16}, "C14": {"Vzz_1e21_V_per_m2": 2.87, "asymmetry": 0.13}, "C15": {"Vzz_1e21_V_per_m2": 1.9, "asymmetry": 0.7}, "C16": {"Vzz_1e21_V_per_m2": 1.17, "asymmetry": 0.89}, "C17": {"Vzz_1e21_V_per_m2": 2.3, "asymmetry": 0.15}, "C18": {"Vzz_1e21_V_per_m2": 2.96, "asymmetry": 0.1}, "H1": {"Vzz_1e21_V_per_m2": 2.88, "asymmetry": 0.07, "isotope": "2H", "quadrupole_coupling_size_MHz": 0.199, "highest_NQR_line_MHz": 0.153}, "H2": {"Vzz_1e21_V_per_m2": 2.78, "asymmetry": 0.09, "isotope": "2H", "quadrupole_coupling_size_MHz": 0.192, "highest_NQR_line_MHz": 0.148}, "H3": {"Vzz_1e21_V_per_m2": 2.68, "asymmetry": 0.09, "isotope": "2H", "quadrupole_coupling_size_MHz": 0.185, "highest_NQR_line_MHz": 0.143}, "H4": {"Vzz_1e21_V_per_m2": 2.72, "asymmetry": 0.08, "isotope": "2H", "quadrupole_coupling_size_MHz": 0.188, "highest_NQR_line_MHz": 0.145}, "H5": {"Vzz_1e21_V_per_m2": 2.75, "asymmetry": 0.07, "isotope": "2H", "quadrupole_coupling_size_MHz": 0.19, "highest_NQR_line_MHz": 0.146}, "H6": {"Vzz_1e21_V_per_m2": 2.65, "asymmetry": 0.06, "isotope": "2H", "quadrupole_coupling_size_MHz": 0.183, "highest_NQR_line_MHz": 0.14}, "H7": {"Vzz_1e21_V_per_m2": 2.9, "asymmetry": 0.06, "isotope": "2H", "quadrupole_coupling_size_MHz": 0.201, "highest_NQR_line_MHz": 0.154}, "H8": {"Vzz_1e21_V_per_m2": 2.7, "asymmetry": 0.05, "isotope": "2H", "quadrupole_coupling_size_MHz": 0.186, "highest_NQR_line_MHz": 0.142}, "H9": {"Vzz_1e21_V_per_m2": 2.88, "asymmetry": 0.06, "isotope": "2H", "quadrupole_coupling_size_MHz": 0.199, "highest_NQR_line_MHz": 0.152}, "H10": {"Vzz_1e21_V_per_m2": 2.91, "asymmetry": 0.07, "isotope": "2H", "quadrupole_coupling_size_MHz": 0.201, "highest_NQR_line_MHz": 0.154}, "H11": {"Vzz_1e21_V_per_m2": 2.61, "asymmetry": 0.05, "isotope": "2H", "quadrupole_coupling_size_MHz": 0.181, "highest_NQR_line_MHz": 0.138}, "H12": {"Vzz_1e21_V_per_m2": 2.91, "asymmetry": 0.08, "isotope": "2H", "quadrupole_coupling_size_MHz": 0.201, "highest_NQR_line_MHz": 0.155}, "H13": {"Vzz_1e21_V_per_m2": 2.87, "asymmetry": 0.04, "isotope": "2H", "quadrupole_coupling_size_MHz": 0.198, "highest_NQR_line_MHz": 0.151}, "H14": {"Vzz_1e21_V_per_m2": 2.84, "asymmetry": 0.07, "isotope": "2H", "quadrupole_coupling_size_MHz": 0.196, "highest_NQR_line_MHz": 0.151}, "H15": {"Vzz_1e21_V_per_m2": 2.67, "asymmetry": 0.03, "isotope": "2H", "quadrupole_coupling_size_MHz": 0.185, "highest_NQR_line_MHz": 0.14}, "O1": {"Vzz_1e21_V_per_m2": -14.7, "asymmetry": 0.02, "isotope": "17O", "quadrupole_coupling_size_MHz": 9.09, "highest_NQR_line_MHz": 2.73}, "O2": {"Vzz_1e21_V_per_m2": 15.3, "asymmetry": 0.32, "isotope": "17O", "quadrupole_coupling_size_MHz": 9.45, "highest_NQR_line_MHz": 2.78}, "O3": {"Vzz_1e21_V_per_m2": 17.1, "asymmetry": 0.87, "isotope": "17O", "quadrupole_coupling_size_MHz": 10.6, "highest_NQR_line_MHz": 2.86}, "O4": {"Vzz_1e21_V_per_m2": -17.6, "asymmetry": 0.23, "isotope": "17O", "quadrupole_coupling_size_MHz": 10.9, "highest_NQR_line_MHz": 3.23}, "Cl": {"Vzz_1e21_V_per_m2": 34.6, "asymmetry": 0.15, "Vzz_axis": "towards a neighbouring C", "isotope": "35Cl", "quadrupole_coupling_size_MHz": 68.3, "highest_NQR_line_MHz": 34.3}}}, "structure": {"cell": {"a": 9.802, "b": 6.45, "c": 12.979, "beta": 109.27}, "sites": [["C", "2a", 0.0331, -0.0018, 0.1859], ["C", "2a", 0.0874, 0.1009, 0.6883], ["C", "2a", 0.1226, 0.4478, 0.9938], ["C", "2a", 0.1447, 0.9824, 0.7819], ["C", "2a", 0.1601, 0.1108, 0.613], ["C", "2a", 0.2712, 0.8683, 0.7977], ["C", "2a", 0.2796, 0.4134, 0.0628], ["C", "2a", 0.2867, 1, 0.6272], ["C", "2a", 0.3031, 0.4882, 0.3423], ["C", "2a", 0.3079, 0.7893, -0.0001], ["C", "2a", 0.313, 0.4968, 0.2385], ["C", "2a", 0.3395, 0.876, 0.7185], ["C", "2a", 0.3409, 0.7421, 0.8967], ["C", "2a", 0.3414, 0.6671, 0.4061], ["C", "2a", 0.3597, 0.6721, 0.1976], ["C", "2a", 0.3648, 0.6221, 0.0858], ["C", "2a", 0.3894, 0.8442, 0.3669], ["C", "2a", 0.3998, 0.8473, 0.262], ["H", "2a", -0.0131, 0.1842, 0.6733], ["H", "2a", 0.0189, 0.0256, 0.2644], ["H", "2a", 0.0759, 0.1352, 0.1583], ["H", "2a", 0.1047, 0.8667, 0.1902], ["H", "2a", 0.0881, 0.9783, 0.8409], ["H", "2a", 0.1936, 0.8226, 0.9845], ["H", "2a", 0.2658, 0.3498, 0.372], ["H", "2a", 0.3288, 0.2995, 0.0241], ["H", "2a", 0.3324, 0.6666, 0.4872], ["H", "2a", 0.3427, 0.0131, 0.5683], ["H", "2a", 0.3654, 0.9341, 0.031], ["H", "2a", 0.4197, 0.9807, 0.4181], ["H", "2a", 0.4373, 0.7867, 0.7317], ["H", "2a", 0.4379, 0.9837, 0.2311], ["H", "2a", 0.4766, 0.5893, 0.0914], ["O", "2a", 0.0253, 0.4781, 0.0299], ["O", "2a", 0.1094, 0.4499, 0.8885], ["O", "2a", 0.2834, 0.334, 0.1672], ["O", "2a", 0.4316, 0.612, 0.8965], ["Cl", "2a", 0.0897, 0.2625, 0.4976]], "relaxed_in": "r²SCAN+rVV10", "starting_structure": "a measured one from the Crystallography Open Database"}, "ground_state": {"method": "r²SCAN+rVV10", "program": "dft", "energy_above_hull_meV_per_atom": 229, "magnetic_order": "none"}, "notes_on_the_results": {"notes": ["Among the atoms of Cl, Vzz lies along 2 different directions.", "By Löwdin's projections, Cl's p orbital along the axis of Vzz holds 1.27 electrons, and the two across it 1.93 each on average. These counts move charge from anions to cations, so they compare only between sites with like neighbours, and to about 0.03 electron. In our tests such counts followed large changes of a gradient, but not always those of about 10%.", "Where the asymmetry is near 1, Vzz's sign and axis say little."]}, "run_times": {"this_property": ["r²SCAN+rVV10 single point with electric field gradients (76 atoms, 50 k-points): 24 s on 16 vCPUs (AMD EPYC).", "r²SCAN+rVV10 single point (76 atoms, 50 k-points): 34 s on 16 vCPUs (AMD EPYC).", "Together these used 15 vCPU-minutes."]}}